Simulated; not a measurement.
{"series": "Core levels of the products of the adsorption of SiMe3Cl on the close-packed faces of bare metals", "what_changes": "the metal", "about": "These values are gathered from the members' own records, and the series may have further members that aren't given here. A pair of members is compared in the methods that have both. The methods disagree on it if two put it in opposite orders, each by more than any stated margin, and it's otherwise too close to tell if one is within that margin. Signs are counted likewise. A percentage is null where the mean size is within the margin. Agreement between methods doesn't show that they're right.", "quantities": [{"quantity": "Si 2p3/2 binding energy from the Fermi level, in eV", "methods_and_checks": ["Plane-wave PAW DFT in VASP 6.6.1, as the difference of total energies with and without a core hole, corrected on a surface for the hole's periodic images. Each functional takes the same structure, which r²SCAN+rVV10 in our DFT code relaxed, mostly from a learned potential's proposal. Each element's binding energies are tied to one measured line, so the functionals' agreement on their size shows little, and it's their changes between members that test them. The runs have a frozen core, and on our test molecules r²SCAN's 2p shifts of Al, Si, P and S were on average 6 to 7% larger than all-electron PySCF's, by up to 0.6 eV, and some metals' were off by as large a share or more. A small shift whose initial- and final-state parts nearly cancel can be off by a larger one. A member with unlike atoms of an element gives the sort that its note names. Unless the quantity names an element, that atom can be of another element from one member to the next, as the one that binds comes first. Outside metals each face has its own zero, its vacuum level, so a change of binding energy between faces includes that of their potentials, and spectra wouldn't show it as it stands. Members can differ in their site and coverage, and their own records have the known errors."], "members": [{"member": "bare Ti(0001)", "note": "2p3/2 of Si in C3H7Si, bonded to 3 C, and to 4 Ti of the surface; its sort is unchecked against measurements", "r²SCAN": 99.98, "RPBE": 100.01, "PBEsol": 100.09}, {"member": "bare Co(0001)", "note": "2p3/2 of Si in C2H6Si, bonded to 2 C, and to 3 Co of the surface; its sort is unchecked against measurements", "r²SCAN": 99.16, "RPBE": 99.23, "PBEsol": 99.35}, {"member": "bare Mo(110)", "note": "2p3/2 of Si in C3H9Si, bonded to 3 C, and to 3 Mo of the surface; its sort is unchecked against measurements", "r²SCAN": 99.81, "RPBE": 99.85, "PBEsol": 99.89}, {"member": "bare Ru(0001)", "note": "2p3/2 of Si in C3H9Si, bonded to 3 C, and to 3 Ru of the surface; its sort is unchecked against measurements", "r²SCAN": 99.66, "RPBE": 99.69, "PBEsol": 99.72}, {"member": "bare Rh(111)", "note": "2p3/2 of Si in C2H6Si, bonded to 2 C, and to 3 Rh of the surface; its sort is unchecked against measurements", "r²SCAN": 99.23, "RPBE": 99.3, "PBEsol": 99.35}, {"member": "bare Ta(110)", "note": "2p3/2 of Si in C3H9Si, bonded to 3 C, and to 3 Ta of the surface; its sort is unchecked against measurements", "r²SCAN": 99.77, "RPBE": 99.83, "PBEsol": 99.87}, {"member": "bare W(110)", "note": "2p3/2 of Si in C3H9Si, bonded to 3 C, and to 3 W of the surface; its sort is unchecked against measurements", "r²SCAN": 99.86, "RPBE": 99.91, "PBEsol": 99.95}, {"member": "bare Ir(111)", "note": "2p3/2 of Si in C3H9Si, bonded to 3 C, and to Ir of the surface; its sort is unchecked against measurements", "r²SCAN": 98.84, "RPBE": 98.92, "PBEsol": 98.92}, {"member": "bare Pt(111)", "note": "2p3/2 of Si in C3H9Si, bonded to 3 C, and to Pt of the surface; its sort is unchecked against measurements", "r²SCAN": 99.02, "RPBE": 99.09, "PBEsol": 99.09}], "agreement": {"margin": 0.1, "all methods": {"on_each_member's_sign": {"agree": 9, "disagree": 0}, "on_each_pair's_order": {"agree": 31, "disagree": 0, "too_close_to_tell": 5}}, "RPBE against r²SCAN": {"on_each_member's_sign": {"agree": 9, "disagree": 0}, "on_each_pair's_order": {"agree": 31, "disagree": 0, "too_close_to_tell": 5}, "mean_difference": 0.0556, "mean_absolute_difference_as_percent_of_the_mean_size": 0.1, "mean_absolute_difference_in_changes_between_members_as_percent_of_their_mean_size": 4.5}, "PBEsol against r²SCAN": {"on_each_member's_sign": {"agree": 9, "disagree": 0}, "on_each_pair's_order": {"agree": 32, "disagree": 0, "too_close_to_tell": 4}, "mean_difference": 0.1, "mean_absolute_difference_as_percent_of_the_mean_size": 0.1, "mean_absolute_difference_in_changes_between_members_as_percent_of_their_mean_size": 8.4}}}, {"quantity": "shift from free SiMe3Cl's Si bonded to 3 C and Cl, in eV", "methods_and_checks": ["Plane-wave PAW DFT in VASP 6.6.1, as the difference of total energies with and without a core hole, corrected on a surface for the hole's periodic images. Each functional takes the same structure, which r²SCAN+rVV10 in our DFT code relaxed, mostly from a learned potential's proposal. Each element's binding energies are tied to one measured line, so the functionals' agreement on their size shows little, and it's their changes between members that test them. The runs have a frozen core, and on our test molecules r²SCAN's 2p shifts of Al, Si, P and S were on average 6 to 7% larger than all-electron PySCF's, by up to 0.6 eV, and some metals' were off by as large a share or more. A small shift whose initial- and final-state parts nearly cancel can be off by a larger one. A member with unlike atoms of an element gives the sort that its note names. Unless the quantity names an element, that atom can be of another element from one member to the next, as the one that binds comes first. Outside metals each face has its own zero, its vacuum level, so a change of binding energy between faces includes that of their potentials, and spectra wouldn't show it as it stands. Members can differ in their site and coverage, and their own records have the known errors."], "members": [{"member": "bare Ti(0001)", "note": "2p3/2 of Si in C3H7Si, bonded to 3 C, and to 4 Ti of the surface; counted from free SiMe3Cl's Si bonded to 3 C and Cl; its sort is unchecked against measurements", "r²SCAN": -2.37, "RPBE": -2.49, "PBEsol": -2.32}, {"member": "bare Co(0001)", "note": "2p3/2 of Si in C2H6Si, bonded to 2 C, and to 3 Co of the surface; counted from free SiMe3Cl's Si bonded to 3 C and Cl; its sort is unchecked against measurements", "r²SCAN": -2.74, "RPBE": -2.8, "PBEsol": -2.44}, {"member": "bare Mo(110)", "note": "2p3/2 of Si in C3H9Si, bonded to 3 C, and to 3 Mo of the surface; counted from free SiMe3Cl's Si bonded to 3 C and Cl; its sort is unchecked against measurements", "r²SCAN": -2.47, "RPBE": -2.51, "PBEsol": -2.27}, {"member": "bare Ru(0001)", "note": "2p3/2 of Si in C3H9Si, bonded to 3 C, and to 3 Ru of the surface; counted from free SiMe3Cl's Si bonded to 3 C and Cl; its sort is unchecked against measurements", "r²SCAN": -2.21, "RPBE": -2.25, "PBEsol": -2.0}, {"member": "bare Rh(111)", "note": "2p3/2 of Si in C2H6Si, bonded to 2 C, and to 3 Rh of the surface; counted from free SiMe3Cl's Si bonded to 3 C and Cl; its sort is unchecked against measurements", "r²SCAN": -2.55, "RPBE": -2.54, "PBEsol": -2.25}, {"member": "bare Ta(110)", "note": "2p3/2 of Si in C3H9Si, bonded to 3 C, and to 3 Ta of the surface; counted from free SiMe3Cl's Si bonded to 3 C and Cl; its sort is unchecked against measurements", "r²SCAN": -2.26, "RPBE": -2.32, "PBEsol": -2.15}, {"member": "bare W(110)", "note": "2p3/2 of Si in C3H9Si, bonded to 3 C, and to 3 W of the surface; counted from free SiMe3Cl's Si bonded to 3 C and Cl; its sort is unchecked against measurements", "r²SCAN": -2.14, "RPBE": -2.21, "PBEsol": -2.03}, {"member": "bare Ir(111)", "note": "2p3/2 of Si in C3H9Si, bonded to 3 C, and to Ir of the surface; counted from free SiMe3Cl's Si bonded to 3 C and Cl; its sort is unchecked against measurements", "r²SCAN": -2.52, "RPBE": -2.54, "PBEsol": -2.33}, {"member": "bare Pt(111)", "note": "2p3/2 of Si in C3H9Si, bonded to 3 C, and to Pt of the surface; counted from free SiMe3Cl's Si bonded to 3 C and Cl; its sort is unchecked against measurements", "r²SCAN": -2.1, "RPBE": -2.18, "PBEsol": -1.97}], "agreement": {"margin": 0.1, "all methods": {"on_each_member's_sign": {"agree": 9, "disagree": 0}, "on_each_pair's_order": {"agree": 25, "disagree": 0, "too_close_to_tell": 11}}, "RPBE against r²SCAN": {"on_each_member's_sign": {"agree": 9, "disagree": 0}, "on_each_pair's_order": {"agree": 26, "disagree": 0, "too_close_to_tell": 10}, "mean_difference": -0.0533, "mean_absolute_difference_as_percent_of_the_mean_size": 2.3, "mean_absolute_difference_in_changes_between_members_as_percent_of_their_mean_size": 16.9}, "PBEsol against r²SCAN": {"on_each_member's_sign": {"agree": 9, "disagree": 0}, "on_each_pair's_order": {"agree": 25, "disagree": 0, "too_close_to_tell": 11}, "mean_difference": 0.178, "mean_absolute_difference_as_percent_of_the_mean_size": 7.5, "mean_absolute_difference_in_changes_between_members_as_percent_of_their_mean_size": 39.8}}}, {"quantity": "Cl 2p3/2 binding energy from the Fermi level, in eV", "methods_and_checks": ["Plane-wave PAW DFT in VASP 6.6.1, as the difference of total energies with and without a core hole, corrected on a surface for the hole's periodic images. Each functional takes the same structure, which r²SCAN+rVV10 in our DFT code relaxed, mostly from a learned potential's proposal. Each element's binding energies are tied to one measured line, so the functionals' agreement on their size shows little, and it's their changes between members that test them. The runs have a frozen core, and on our test molecules r²SCAN's 2p shifts of Al, Si, P and S were on average 6 to 7% larger than all-electron PySCF's, by up to 0.6 eV, and some metals' were off by as large a share or more. A small shift whose initial- and final-state parts nearly cancel can be off by a larger one. A member with unlike atoms of an element gives the sort that its note names. Unless the quantity names an element, that atom can be of another element from one member to the next, as the one that binds comes first. Outside metals each face has its own zero, its vacuum level, so a change of binding energy between faces includes that of their potentials, and spectra wouldn't show it as it stands. Members can differ in their site and coverage, and their own records have the known errors."], "members": [{"member": "bare Ti(0001)", "note": "2p3/2 of Cl, bonded to 3 Ti of the surface; its sort is unchecked against measurements", "r²SCAN": 199.6, "RPBE": 199.57, "PBEsol": 199.59}, {"member": "bare Co(0001)", "note": "2p3/2 of Cl, bonded to 3 Co of the surface; its sort is unchecked against measurements", "r²SCAN": 198.74, "RPBE": 198.75, "PBEsol": 198.79}, {"member": "bare Mo(110)", "note": "2p3/2 of Cl, bonded to 3 Mo of the surface; its sort is unchecked against measurements", "r²SCAN": 199.43, "RPBE": 199.45, "PBEsol": 199.49}, {"member": "bare Ru(0001)", "note": "2p3/2 of Cl, bonded to 3 Ru of the surface; its sort is unchecked against measurements", "r²SCAN": 198.92, "RPBE": 198.98, "PBEsol": 199.04}, {"member": "bare Rh(111)", "note": "2p3/2 of Cl, bonded to 3 Rh of the surface; its sort is unchecked against measurements", "r²SCAN": 198.57, "RPBE": 198.63, "PBEsol": 198.69}, {"member": "bare Ta(110)", "note": "2p3/2 of Cl, bonded to 3 Ta of the surface; its sort is unchecked against measurements", "r²SCAN": 199.8, "RPBE": 199.81, "PBEsol": 199.82}, {"member": "bare W(110)", "note": "2p3/2 of Cl, bonded to 3 W of the surface; its sort is unchecked against measurements", "r²SCAN": 199.62, "RPBE": 199.67, "PBEsol": 199.7}, {"member": "bare Ir(111)", "note": "2p3/2 of Cl, bonded to 3 Ir of the surface; its sort is unchecked against measurements", "r²SCAN": 198.78, "RPBE": 198.86, "PBEsol": 198.91}, {"member": "bare Pt(111)", "note": "2p3/2 of Cl, bonded to 3 Pt of the surface; its sort is unchecked against measurements", "r²SCAN": 198.43, "RPBE": 198.52, "PBEsol": 198.57}], "agreement": {"margin": 0.1, "all methods": {"on_each_member's_sign": {"agree": 9, "disagree": 0}, "on_each_pair's_order": {"agree": 32, "disagree": 0, "too_close_to_tell": 4}}, "RPBE against r²SCAN": {"on_each_member's_sign": {"agree": 9, "disagree": 0}, "on_each_pair's_order": {"agree": 34, "disagree": 0, "too_close_to_tell": 2}, "mean_difference": 0.0389, "mean_absolute_difference_as_percent_of_the_mean_size": 0.0, "mean_absolute_difference_in_changes_between_members_as_percent_of_their_mean_size": 7.5}, "PBEsol against r²SCAN": {"on_each_member's_sign": {"agree": 9, "disagree": 0}, "on_each_pair's_order": {"agree": 32, "disagree": 0, "too_close_to_tell": 4}, "mean_difference": 0.0789, "mean_absolute_difference_as_percent_of_the_mean_size": 0.0, "mean_absolute_difference_in_changes_between_members_as_percent_of_their_mean_size": 10.3}}}, {"quantity": "shift from free SiMe3Cl's Cl bonded to Si, in eV", "methods_and_checks": ["Plane-wave PAW DFT in VASP 6.6.1, as the difference of total energies with and without a core hole, corrected on a surface for the hole's periodic images. Each functional takes the same structure, which r²SCAN+rVV10 in our DFT code relaxed, mostly from a learned potential's proposal. Each element's binding energies are tied to one measured line, so the functionals' agreement on their size shows little, and it's their changes between members that test them. The runs have a frozen core, and on our test molecules r²SCAN's 2p shifts of Al, Si, P and S were on average 6 to 7% larger than all-electron PySCF's, by up to 0.6 eV, and some metals' were off by as large a share or more. A small shift whose initial- and final-state parts nearly cancel can be off by a larger one. A member with unlike atoms of an element gives the sort that its note names. Unless the quantity names an element, that atom can be of another element from one member to the next, as the one that binds comes first. Outside metals each face has its own zero, its vacuum level, so a change of binding energy between faces includes that of their potentials, and spectra wouldn't show it as it stands. Members can differ in their site and coverage, and their own records have the known errors."], "members": [{"member": "bare Ti(0001)", "note": "2p3/2 of Cl, bonded to 3 Ti of the surface; counted from free SiMe3Cl's Cl bonded to Si; its sort is unchecked against measurements", "r²SCAN": -1.16, "RPBE": -1.38, "PBEsol": -1.23}, {"member": "bare Co(0001)", "note": "2p3/2 of Cl, bonded to 3 Co of the surface; counted from free SiMe3Cl's Cl bonded to Si; its sort is unchecked against measurements", "r²SCAN": -1.57, "RPBE": -1.73, "PBEsol": -1.43}, {"member": "bare Mo(110)", "note": "2p3/2 of Cl, bonded to 3 Mo of the surface; counted from free SiMe3Cl's Cl bonded to Si; its sort is unchecked against measurements", "r²SCAN": -1.26, "RPBE": -1.36, "PBEsol": -1.09}, {"member": "bare Ru(0001)", "note": "2p3/2 of Cl, bonded to 3 Ru of the surface; counted from free SiMe3Cl's Cl bonded to Si; its sort is unchecked against measurements", "r²SCAN": -1.35, "RPBE": -1.41, "PBEsol": -1.11}, {"member": "bare Rh(111)", "note": "2p3/2 of Cl, bonded to 3 Rh of the surface; counted from free SiMe3Cl's Cl bonded to Si; its sort is unchecked against measurements", "r²SCAN": -1.62, "RPBE": -1.66, "PBEsol": -1.35}, {"member": "bare Ta(110)", "note": "2p3/2 of Cl, bonded to 3 Ta of the surface; counted from free SiMe3Cl's Cl bonded to Si; its sort is unchecked against measurements", "r²SCAN": -0.63, "RPBE": -0.79, "PBEsol": -0.62}, {"member": "bare W(110)", "note": "2p3/2 of Cl, bonded to 3 W of the surface; counted from free SiMe3Cl's Cl bonded to Si; its sort is unchecked against measurements", "r²SCAN": -0.78, "RPBE": -0.9, "PBEsol": -0.7}, {"member": "bare Ir(111)", "note": "2p3/2 of Cl, bonded to 3 Ir of the surface; counted from free SiMe3Cl's Cl bonded to Si; its sort is unchecked against measurements", "r²SCAN": -0.98, "RPBE": -1.05, "PBEsol": -0.76}, {"member": "bare Pt(111)", "note": "2p3/2 of Cl, bonded to 3 Pt of the surface; counted from free SiMe3Cl's Cl bonded to Si; its sort is unchecked against measurements", "r²SCAN": -1.11, "RPBE": -1.21, "PBEsol": -0.92}], "agreement": {"margin": 0.1, "all methods": {"on_each_member's_sign": {"agree": 9, "disagree": 0}, "on_each_pair's_order": {"agree": 29, "disagree": 1, "too_close_to_tell": 6}}, "RPBE against r²SCAN": {"on_each_member's_sign": {"agree": 9, "disagree": 0}, "on_each_pair's_order": {"agree": 31, "disagree": 0, "too_close_to_tell": 5}, "mean_difference": -0.114, "mean_absolute_difference_as_percent_of_the_mean_size": 9.8, "mean_absolute_difference_in_changes_between_members_as_percent_of_their_mean_size": 16.9}, "PBEsol against r²SCAN": {"on_each_member's_sign": {"agree": 9, "disagree": 0}, "on_each_pair's_order": {"agree": 29, "disagree": 1, "too_close_to_tell": 6}, "mean_difference": 0.139, "mean_absolute_difference_as_percent_of_the_mean_size": 13.3, "mean_absolute_difference_in_changes_between_members_as_percent_of_their_mean_size": 33.0}}}, {"quantity": "C 1s binding energy from the Fermi level, in eV", "methods_and_checks": ["Plane-wave PAW DFT in VASP 6.6.1, as the difference of total energies with and without a core hole, corrected on a surface for the hole's periodic images. Each functional takes the same structure, which r²SCAN+rVV10 in our DFT code relaxed, mostly from a learned potential's proposal. Each element's binding energies are tied to one measured line, so the functionals' agreement on their size shows little, and it's their changes between members that test them. The runs have a frozen core, and on our test molecules r²SCAN's 2p shifts of Al, Si, P and S were on average 6 to 7% larger than all-electron PySCF's, by up to 0.6 eV, and some metals' were off by as large a share or more. A small shift whose initial- and final-state parts nearly cancel can be off by a larger one. A member with unlike atoms of an element gives the sort that its note names. Unless the quantity names an element, that atom can be of another element from one member to the next, as the one that binds comes first. Outside metals each face has its own zero, its vacuum level, so a change of binding energy between faces includes that of their potentials, and spectra wouldn't show it as it stands. Members can differ in their site and coverage, and their own records have the known errors."], "members": [{"member": "bare Ti(0001)", "note": "1s of C in C3H7Si, bonded to 2 H and Si, and to 3 Ti of the surface; its sort is unchecked against measurements", "r²SCAN": 283.54, "RPBE": 283.61, "PBEsol": 283.72}, {"member": "bare Co(0001)", "note": "1s of C in CH3, bonded to 3 H, and to 3 Co of the surface; its sort is unchecked against measurements", "r²SCAN": 283.83, "RPBE": 283.94, "PBEsol": 283.99}, {"member": "bare Mo(110)", "note": "1s of C in C3H9Si, bonded to 3 H and Si, and to Mo of the surface; its sort is unchecked against measurements", "r²SCAN": 283.96, "RPBE": 283.99, "PBEsol": 284.0}, {"member": "bare Ru(0001)", "note": "1s of C in C3H9Si, bonded to 3 H and Si, and to Ru of the surface; its sort is unchecked against measurements", "r²SCAN": 283.61, "RPBE": 283.64, "PBEsol": 283.64}, {"member": "bare Rh(111)", "note": "1s of C in CH3, bonded to 3 H, and to 2 Rh of the surface; its sort is unchecked against measurements", "r²SCAN": 283.85, "RPBE": 283.91, "PBEsol": 283.94}, {"member": "bare Ta(110)", "note": "1s of C in C3H9Si, bonded to 3 H and Si, and to Ta of the surface; its sort is unchecked against measurements", "r²SCAN": 283.91, "RPBE": 283.96, "PBEsol": 283.98}, {"member": "bare W(110)", "note": "1s of C in C3H9Si, bonded to 3 H and Si, and to W of the surface; its sort is unchecked against measurements", "r²SCAN": 283.87, "RPBE": 283.93, "PBEsol": 283.96}, {"member": "bare Ir(111)", "note": "1s of C in C3H9Si, bonded to 3 H and Si; its sort is unchecked against measurements", "r²SCAN": 282.88, "RPBE": 282.97, "PBEsol": 282.91}, {"member": "bare Pt(111)", "note": "1s of C in C3H9Si, bonded to 3 H and Si; its sort is unchecked against measurements", "r²SCAN": 282.9, "RPBE": 283.01, "PBEsol": 282.93}], "agreement": {"margin": 0.1, "all methods": {"on_each_member's_sign": {"agree": 9, "disagree": 0}, "on_each_pair's_order": {"agree": 24, "disagree": 0, "too_close_to_tell": 12}}, "RPBE against r²SCAN": {"on_each_member's_sign": {"agree": 9, "disagree": 0}, "on_each_pair's_order": {"agree": 24, "disagree": 0, "too_close_to_tell": 12}, "mean_difference": 0.0678, "mean_absolute_difference_as_percent_of_the_mean_size": 0.0, "mean_absolute_difference_in_changes_between_members_as_percent_of_their_mean_size": 7.9}, "PBEsol against r²SCAN": {"on_each_member's_sign": {"agree": 9, "disagree": 0}, "on_each_pair's_order": {"agree": 24, "disagree": 0, "too_close_to_tell": 12}, "mean_difference": 0.08, "mean_absolute_difference_as_percent_of_the_mean_size": 0.0, "mean_absolute_difference_in_changes_between_members_as_percent_of_their_mean_size": 14.1}}}, {"quantity": "shift from free SiMe3Cl's C bonded to 3 H and Si, in eV", "methods_and_checks": ["Plane-wave PAW DFT in VASP 6.6.1, as the difference of total energies with and without a core hole, corrected on a surface for the hole's periodic images. Each functional takes the same structure, which r²SCAN+rVV10 in our DFT code relaxed, mostly from a learned potential's proposal. Each element's binding energies are tied to one measured line, so the functionals' agreement on their size shows little, and it's their changes between members that test them. The runs have a frozen core, and on our test molecules r²SCAN's 2p shifts of Al, Si, P and S were on average 6 to 7% larger than all-electron PySCF's, by up to 0.6 eV, and some metals' were off by as large a share or more. A small shift whose initial- and final-state parts nearly cancel can be off by a larger one. A member with unlike atoms of an element gives the sort that its note names. Unless the quantity names an element, that atom can be of another element from one member to the next, as the one that binds comes first. Outside metals each face has its own zero, its vacuum level, so a change of binding energy between faces includes that of their potentials, and spectra wouldn't show it as it stands. Members can differ in their site and coverage, and their own records have the known errors."], "members": [{"member": "bare Ti(0001)", "note": "1s of C in C3H7Si, bonded to 2 H and Si, and to 3 Ti of the surface; counted from free SiMe3Cl's C bonded to 3 H and Si; its sort is unchecked against measurements", "r²SCAN": -2.05, "RPBE": -2.19, "PBEsol": -1.98}, {"member": "bare Co(0001)", "note": "1s of C in CH3, bonded to 3 H, and to 3 Co of the surface; counted from free SiMe3Cl's C bonded to 3 H and Si; its sort is unchecked against measurements", "r²SCAN": -1.3, "RPBE": -1.39, "PBEsol": -1.1}, {"member": "bare Mo(110)", "note": "1s of C in C3H9Si, bonded to 3 H and Si, and to Mo of the surface; counted from free SiMe3Cl's C bonded to 3 H and Si; its sort is unchecked against measurements", "r²SCAN": -1.55, "RPBE": -1.68, "PBEsol": -1.45}, {"member": "bare Ru(0001)", "note": "1s of C in C3H9Si, bonded to 3 H and Si, and to Ru of the surface; counted from free SiMe3Cl's C bonded to 3 H and Si; its sort is unchecked against measurements", "r²SCAN": -1.49, "RPBE": -1.6, "PBEsol": -1.38}, {"member": "bare Rh(111)", "note": "1s of C in CH3, bonded to 3 H, and to 2 Rh of the surface; counted from free SiMe3Cl's C bonded to 3 H and Si; its sort is unchecked against measurements", "r²SCAN": -1.16, "RPBE": -1.24, "PBEsol": -0.97}, {"member": "bare Ta(110)", "note": "1s of C in C3H9Si, bonded to 3 H and Si, and to Ta of the surface; counted from free SiMe3Cl's C bonded to 3 H and Si; its sort is unchecked against measurements", "r²SCAN": -1.35, "RPBE": -1.49, "PBEsol": -1.33}, {"member": "bare W(110)", "note": "1s of C in C3H9Si, bonded to 3 H and Si, and to W of the surface; counted from free SiMe3Cl's C bonded to 3 H and Si; its sort is unchecked against measurements", "r²SCAN": -1.36, "RPBE": -1.5, "PBEsol": -1.32}, {"member": "bare Ir(111)", "note": "1s of C in C3H9Si, bonded to 3 H and Si; counted from free SiMe3Cl's C bonded to 3 H and Si; its sort is unchecked against measurements", "r²SCAN": -1.71, "RPBE": -1.79, "PBEsol": -1.65}, {"member": "bare Pt(111)", "note": "1s of C in C3H9Si, bonded to 3 H and Si; counted from free SiMe3Cl's C bonded to 3 H and Si; its sort is unchecked against measurements", "r²SCAN": -1.46, "RPBE": -1.57, "PBEsol": -1.43}], "agreement": {"margin": 0.1, "all methods": {"on_each_member's_sign": {"agree": 9, "disagree": 0}, "on_each_pair's_order": {"agree": 26, "disagree": 0, "too_close_to_tell": 10}}, "RPBE against r²SCAN": {"on_each_member's_sign": {"agree": 9, "disagree": 0}, "on_each_pair's_order": {"agree": 27, "disagree": 0, "too_close_to_tell": 9}, "mean_difference": -0.113, "mean_absolute_difference_as_percent_of_the_mean_size": 7.6, "mean_absolute_difference_in_changes_between_members_as_percent_of_their_mean_size": 10.2}, "PBEsol against r²SCAN": {"on_each_member's_sign": {"agree": 9, "disagree": 0}, "on_each_pair's_order": {"agree": 26, "disagree": 0, "too_close_to_tell": 10}, "mean_difference": 0.0911, "mean_absolute_difference_as_percent_of_the_mean_size": 6.1, "mean_absolute_difference_in_changes_between_members_as_percent_of_their_mean_size": 25.9}}}, {"quantity": "shift from the substrate's own line, of a surface atom that the species has changed, in eV", "methods_and_checks": ["Plane-wave PAW DFT in VASP 6.6.1, as the difference of total energies with and without a core hole, corrected on a surface for the hole's periodic images. Each functional takes the same structure, which r²SCAN+rVV10 in our DFT code relaxed, mostly from a learned potential's proposal. Each element's binding energies are tied to one measured line, so the functionals' agreement on their size shows little, and it's their changes between members that test them. The runs have a frozen core, and on our test molecules r²SCAN's 2p shifts of Al, Si, P and S were on average 6 to 7% larger than all-electron PySCF's, by up to 0.6 eV, and some metals' were off by as large a share or more. A small shift whose initial- and final-state parts nearly cancel can be off by a larger one. A member with unlike atoms of an element gives the sort that its note names. Unless the quantity names an element, that atom can be of another element from one member to the next, as the one that binds comes first. Outside metals each face has its own zero, its vacuum level, so a change of binding energy between faces includes that of their potentials, and spectra wouldn't show it as it stands. Members can differ in their site and coverage, and their own records have the known errors."], "members": [{"member": "bare Ti(0001)", "note": "2p3/2 of surface Ti bonded to H and 9 Ti, and to C and Si of the species; its sort is unchecked against measurements", "r²SCAN": -0.21, "RPBE": -0.15, "PBEsol": -0.15}, {"member": "bare Co(0001)", "note": "2p3/2 of surface Co bonded to 9 Co, and to C of the species; its own record has a doubt; its sort is unchecked against measurements", "r²SCAN": -0.05, "RPBE": -0.13, "PBEsol": -0.14}, {"member": "bare Mo(110)", "note": "3d5/2 of surface Mo bonded to 10 Mo, and to Cl of the species; its sort is unchecked against measurements", "r²SCAN": -0.16, "RPBE": -0.18, "PBEsol": -0.17}, {"member": "bare Ru(0001)", "note": "3d5/2 of surface Ru bonded to 9 Ru, and to Cl of the species; its sort is unchecked against measurements", "r²SCAN": -0.28, "RPBE": -0.27, "PBEsol": -0.24}, {"member": "bare Rh(111)", "note": "3d5/2 of surface Rh bonded to 9 Rh, and to C and Si of the species; its sort is unchecked against measurements", "r²SCAN": 0.09, "RPBE": 0.04, "PBEsol": 0.0}, {"member": "bare Ta(110)", "note": "4f7/2 of surface Ta bonded to 10 Ta, and to Cl of the species; its sort is unchecked against measurements", "r²SCAN": 0.48, "RPBE": 0.45, "PBEsol": 0.46}, {"member": "bare W(110)", "note": "4f7/2 of surface W bonded to 10 W, and to Cl of the species; its sort is unchecked against measurements", "r²SCAN": -0.16, "RPBE": -0.16, "PBEsol": -0.15}, {"member": "bare Ir(111)", "note": "4f7/2 of surface Ir bonded to 9 Ir, and to Si of the species; its sort is unchecked against measurements", "r²SCAN": -0.44, "RPBE": -0.43, "PBEsol": -0.44}, {"member": "bare Pt(111)", "note": "4f7/2 of surface Pt bonded to 9 Pt, and to Si of the species; its sort is unchecked against measurements", "r²SCAN": 0.37, "RPBE": 0.29, "PBEsol": 0.24}], "agreement": {"margin": 0.1, "all methods": {"on_each_member's_sign": {"agree": 7, "disagree": 0, "too_close_to_tell": 2}, "on_each_pair's_order": {"agree": 26, "disagree": 0, "too_close_to_tell": 10}}, "RPBE against r²SCAN": {"on_each_member's_sign": {"agree": 7, "disagree": 0, "too_close_to_tell": 2}, "on_each_pair's_order": {"agree": 28, "disagree": 0, "too_close_to_tell": 8}, "mean_difference": -0.02, "mean_absolute_difference_as_percent_of_the_mean_size": 15.2, "mean_absolute_difference_in_changes_between_members_as_percent_of_their_mean_size": 15.5}, "PBEsol against r²SCAN": {"on_each_member's_sign": {"agree": 7, "disagree": 0, "too_close_to_tell": 2}, "on_each_pair's_order": {"agree": 26, "disagree": 0, "too_close_to_tell": 10}, "mean_difference": -0.0256, "mean_absolute_difference_as_percent_of_the_mean_size": 20.1, "mean_absolute_difference_in_changes_between_members_as_percent_of_their_mean_size": 21.6}}}]}